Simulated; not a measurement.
{"material": "amorphous SiO₂/largely crystalline HfO₂ with an oxide layer of 75% Ba and 25% Ca", "family": "dipole layers between amorphous silica and largely crystalline hafnia", "design": {"dopant": "Ca", "codopant": "Ba", "share": 75}, "added_cations_1e14_per_cm2": {"Ba": 5.44, "Ca": 1.81}, "method": "Learned potentials made this structure. NEP89 quenched the two films, and PET-MAD relaxed them, and then, with every mass set to 25 u, melted the middle of the stack at 5000 K, held it at 3200 K for 4.5 ps, cooled it to 1400 K in 9 ps and then to 100 K, and relaxed it. r²SCAN at 500 eV (PAW, Γ point, dipole correction) then relaxed it for up to 12 steps, towards 0.12 eV/Å. Atoms tagged 0 stayed where the potentials put them, and those tagged 2 moved as one body. The undoped stacks' and crystalline oxides' values were calculated beforehand in the DFT code, with the same PAW files. A threshold shift is the vacuum step of a blank, which is the same stack with a layer of HfO₂, less this stack's.", "check_against_measurements": "This method missed its check: for six elements, differences between mean shifts were 0.32 V off, where 0.25 was allowed and predicting no change gives 0.44. That supports a large change's direction, and not its size. The other quantities are unchecked. No measured shift was compared for Ba. No measured shift was compared for Ca.", "limits": "There is no silicon channel, gate metal or fixed charge, and the layer was put at the interface by hand. The potentials have no explicit long-range electrostatics. PET-MAD's energies favour large dipoles more than r²SCAN's do, so it probably exaggerates differences between layers. The slab's free faces can set its gap. The melt's height is fixed by an assumed volume for each oxide, which the added thickness mostly repeats.", "note": "This is one small glass. Its step scatters from glass to glass by 0.6 to 1.2 V, depending on the layer, so only the mean of many is a prediction. A state's shares are as the DFT code divides it among the atoms, and another division would give other shares.", "zero_of_the_shifts": "The blank only adds HfO₂ to HfO₂, which should shift nothing, yet its vacuum step lies 0.26 ± 0.05 V from that of the stack with no layer, for an unknown cause. So the zero of these shifts is unsure by about that much, and those from the blank were mostly more negative than the measured ones.", "threshold_shift_of_all_cells_V": {"mean": -1.33, "standard_error": 0.085, "cells": 128, "mean_from_the_stack_with_no_layer": -1.065}, "r2SCAN": {"vacuum_step_hafnia_less_silica_eV": 0.55, "slab_gap_eV": 3.315, "highest_filled_state_shares": {"O": 0.95, "Si": 0.0, "Hf": 0.02, "Ca": 0.01, "Ba": 0.02}, "lowest_empty_state_shares": {"O": 0.7, "Si": 0.24, "Hf": 0.0, "Ca": 0.01, "Ba": 0.05}, "threshold_shift_V": -2.494, "largest_force_left_eV_per_angstrom": 0.106, "dopants": {"Ba": {"effective_coordination_number": 5.43, "oxygen_bond_angstrom": 2.65, "share_of_its_oxygens_on_Si": 0.41, "share_of_its_oxygens_on_Hf": 0.67}, "Ca": {"effective_coordination_number": 4.38, "oxygen_bond_angstrom": 2.335, "share_of_its_oxygens_on_Si": 0.7, "share_of_its_oxygens_on_Hf": 0.5}}, "Si_O_Si_bridges": 44, "oxygens_on_one_Si": 8, "O_O_bonds": 0}, "structure_from_the_learned_potentials": {"cell_angstrom": [10.5, 10.5, 30.0], "elements": "O O O O O Si Si O Si Si Si Si O O O O O O Si O O O Si O Si Si O Si Si O O O O O O Si O O O O Si O O O O Si Si Si O O O Si Si Si O O O O O O O Si O O O Si O O Si Si O O Hf Hf O Hf Hf O Hf O O O O O Hf O O O O Hf O O Hf Hf Hf Hf Hf O Hf O O Hf Hf O O O O O O O O Hf O O Hf O Hf O O O O O Hf O O Hf O O O O O Hf O O O O Hf O Hf O O O Hf O Ca Ba O Ca Ba O O O O O Ba O O Ba Ba Ba", "tags": "1110001010101101001111000100110001011100111010110101001111011100011100002121211222111211111221211111222121112222222222212111111221222111211212221111111111111111", "positions_angstrom": [[7.408, 0.639, 10.054], [1.493, 7.906, 10.189], [10.291, 8.756, 12.995], [3.056, 2.138, 5.579], [9.836, 2.84, 7.872], [6.588, 8.017, 8.828], [9.776, 7.179, 13.25], [6.633, 6.939, 7.624], [2.749, 8.978, 10.26], [5.746, 5.693, 7.136], [7.774, 3.209, 12.536], [9.728, 3.36, 6.317], [9.621, 9.591, 10.507], [4.053, 9.432, 13.262], [7.892, 8.933, 8.674], [3.592, 1.489, 13.149], [4.562, 0.267, 6.746], [6.863, 2.815, 7.812], [7.262, 8.013, 11.88], [9.987, 0.905, 12.331], [6.926, 4.524, 12.812], [6.705, 7.61, 10.402], [1.737, 2.535, 6.413], [1.404, 1.349, 7.489], [3.181, 6.99, 6.992], [1.845, 6.424, 9.626], [0.522, 5.616, 8.821], [4.098, 9.515, 7.613], [9.497, 9.863, 12.088], [3.806, 6.595, 13.255], [2.936, 9.624, 8.764], [5.341, 8.984, 8.502], [10.031, 4.957, 6.442], [2.469, 10.23, 11.288], [1.696, 6.51, 6.591], [10.164, 2.272, 11.367], [3.952, 8.147, 11.043], [2.238, 4.428, 13.492], [3.284, 7.019, 8.626], [5.412, 4.876, 8.498], [3.721, 0.196, 12.245], [0.382, 1.76, 10.01], [8.842, 2.957, 13.719], [1.871, 3.975, 7.181], [6.018, 7.767, 12.873], [6.883, 3.196, 6.217], [1.31, 4.878, 12.287], [8.676, 2.88, 15.344], [3.531, 8.483, 6.49], [10.034, 2.482, 16.045], [0.426, 2.668, 5.457], [4.37, 7.923, 12.641], [5.512, 3.273, 8.612], [0.095, 1.511, 8.444], [0.34, 6.124, 12.637], [8.426, 6.979, 12.322], [2.155, 5.39, 10.882], [8.689, 2.964, 11.188], [6.562, 4.777, 6.088], [5.013, 0.34, 11.205], [7.422, 1.91, 15.72], [8.554, 10.151, 9.418], [9.449, 0.382, 8.346], [4.343, 6.039, 6.412], [8.344, 2.953, 5.609], [6.236, 1.337, 10.906], [5.614, 2.682, 10.125], [7.873, 9.506, 12.28], [0.892, 5.282, 7.282], [4.426, 1.811, 6.37], [4.299, 2.592, 7.793], [5.72, 2.302, 5.522], [7.348, 1.898, 24.113], [0.111, 3.144, 20.375], [2.095, 0.754, 24.532], [0.213, 8.372, 20.376], [3.848, 1.904, 24.113], [3.918, 7.876, 16.022], [5.212, 8.463, 17.309], [2.092, 6.008, 24.54], [0.345, 3.158, 22.534], [9.095, 8.447, 24.482], [3.916, 6.927, 18.757], [5.721, 1.903, 20.827], [3.989, 3.127, 20.437], [5.6, 0.754, 24.536], [5.685, 5.365, 16.78], [7.991, 4.299, 15.842], [9.0, 4.341, 20.962], [5.538, 0.531, 19.384], [5.456, 9.624, 20.928], [0.343, 5.683, 22.726], [3.843, 7.158, 24.11], [2.123, 0.194, 18.836], [9.096, 9.815, 23.004], [6.28, 3.409, 16.861], [5.616, 5.745, 19.026], [6.721, 7.336, 18.263], [7.359, 3.162, 20.332], [1.908, 7.044, 20.385], [9.093, 6.006, 24.543], [0.345, 1.9, 24.113], [5.597, 9.819, 23.008], [5.56, 4.455, 20.817], [5.595, 6.01, 24.54], [4.102, 9.505, 18.73], [6.477, 2.034, 18.367], [0.913, 1.578, 19.416], [7.348, 0.432, 22.715], [5.595, 3.196, 24.488], [9.096, 3.192, 24.496], [2.094, 9.821, 23.004], [2.092, 8.449, 24.476], [0.344, 8.409, 22.523], [7.346, 7.155, 24.112], [0.344, 0.436, 22.718], [9.095, 4.565, 23.021], [7.355, 3.155, 22.534], [5.592, 8.45, 24.482], [3.898, 4.372, 18.796], [3.846, 8.41, 22.524], [7.187, 4.433, 18.723], [2.167, 5.554, 19.058], [3.678, 1.517, 19.276], [0.462, 4.436, 18.942], [7.411, 8.329, 20.266], [5.695, 7.122, 20.591], [7.35, 8.404, 22.526], [3.844, 5.682, 22.727], [9.112, 9.558, 20.918], [3.849, 0.436, 22.72], [5.595, 4.57, 23.018], [2.097, 3.195, 24.488], [7.104, 9.81, 18.97], [9.126, 7.264, 19.849], [0.604, 9.214, 18.606], [0.344, 7.157, 24.11], [8.913, 2.042, 19.924], [3.852, 8.199, 20.418], [9.094, 0.749, 24.534], [2.166, 4.08, 20.852], [7.347, 5.682, 22.726], [2.092, 4.568, 23.017], [3.847, 3.158, 22.531], [7.21, 6.003, 14.549], [9.064, 0.614, 17.918], [5.954, 9.903, 16.33], [5.568, 0.885, 14.819], [4.432, 4.12, 12.256], [9.358, 6.935, 14.765], [2.206, 9.609, 20.781], [2.045, 0.3, 16.869], [6.67, 1.948, 12.371], [4.747, 2.861, 15.735], [1.951, 2.17, 15.223], [0.588, 3.466, 11.9], [1.521, 6.214, 17.318], [9.258, 5.826, 17.694], [3.424, 5.474, 15.692], [1.478, 8.463, 16.082]]}, "structure_after_r2SCAN": {"cell_angstrom": [10.5, 10.5, 30.0], "elements": "O O O O O Si Si O Si Si Si Si O O O O O O Si O O O Si O Si Si O Si Si O O O O O O Si O O O O Si O O O O Si Si Si O O O Si Si Si O O O O O O O Si O O O Si O O Si Si O O Hf Hf O Hf Hf O Hf O O O O O Hf O O O O Hf O O Hf Hf Hf Hf Hf O Hf O O Hf Hf O O O O O O O O Hf O O Hf O Hf O O O O O Hf O O Hf O O O O O Hf O O O O Hf O Hf O O O Hf O Ca Ba O Ca Ba O O O O O Ba O O Ba Ba Ba", "tags": "1110001010101101001111000100110001011100111010110101001111011100011100002121211222111211111221211111222121112222222222212111111221222111211212221111111111111111", "positions_angstrom": [[7.379, 0.663, 10.016], [1.459, 7.945, 10.143], [10.253, 8.845, 12.977], [3.056, 2.138, 5.579], [9.836, 2.84, 7.872], [6.588, 8.017, 8.828], [9.723, 7.267, 13.231], [6.633, 6.939, 7.624], [2.71, 9.02, 10.261], [5.746, 5.693, 7.136], [7.76, 3.326, 12.44], [9.728, 3.36, 6.317], [9.602, 9.623, 10.5], [3.951, 9.506, 13.22], [7.892, 8.933, 8.674], [3.561, 1.596, 13.051], [4.562, 0.267, 6.746], [6.863, 2.815, 7.812], [7.218, 8.085, 11.864], [9.915, 0.989, 12.283], [6.881, 4.618, 12.708], [6.669, 7.62, 10.398], [1.737, 2.535, 6.413], [1.404, 1.349, 7.489], [3.181, 6.99, 6.992], [1.838, 6.458, 9.618], [0.522, 5.616, 8.821], [4.098, 9.515, 7.613], [9.453, 9.938, 12.07], [3.782, 6.653, 13.198], [2.936, 9.624, 8.764], [5.341, 8.984, 8.502], [10.031, 4.957, 6.442], [2.425, 10.304, 11.235], [1.696, 6.51, 6.591], [10.123, 2.357, 11.33], [3.917, 8.206, 11.02], [2.171, 4.529, 13.477], [3.284, 7.019, 8.626], [5.412, 4.876, 8.498], [3.673, 0.268, 12.201], [0.374, 1.802, 9.998], [8.87, 3.12, 13.585], [1.871, 3.975, 7.181], [5.967, 7.892, 12.852], [6.883, 3.196, 6.217], [1.256, 4.964, 12.268], [8.702, 3.049, 15.213], [3.531, 8.483, 6.49], [10.042, 2.604, 15.905], [0.426, 2.668, 5.457], [4.318, 8.007, 12.628], [5.512, 3.273, 8.612], [0.095, 1.511, 8.444], [0.283, 6.212, 12.61], [8.388, 7.064, 12.287], [2.135, 5.454, 10.881], [8.656, 3.05, 11.079], [6.562, 4.777, 6.088], [5.01, 0.365, 11.203], [7.416, 2.118, 15.567], [8.533, 10.168, 9.413], [9.449, 0.382, 8.346], [4.343, 6.039, 6.412], [8.344, 2.953, 5.609], [6.228, 1.364, 10.903], [5.599, 2.697, 10.117], [7.827, 9.582, 12.237], [0.892, 5.282, 7.282], [4.426, 1.811, 6.37], [4.299, 2.592, 7.793], [5.72, 2.302, 5.522], [7.208, 2.249, 23.889], [-0.021, 3.467, 20.161], [1.955, 1.106, 24.308], [0.075, 8.692, 20.175], [3.708, 2.256, 23.889], [3.858, 8.115, 15.831], [5.125, 8.752, 17.122], [1.952, 6.359, 24.316], [0.205, 3.509, 22.31], [8.955, 8.799, 24.258], [3.803, 7.214, 18.553], [5.585, 2.237, 20.614], [3.862, 3.452, 20.219], [5.46, 1.106, 24.312], [5.72, 5.629, 16.451], [8.044, 4.477, 15.699], [8.865, 4.674, 20.723], [5.393, 0.842, 19.196], [5.313, 9.949, 20.718], [0.203, 6.035, 22.502], [3.703, 7.509, 23.886], [1.994, 0.494, 18.664], [8.956, 10.167, 22.78], [6.281, 3.661, 16.66], [5.5, 6.049, 18.84], [6.616, 7.607, 18.064], [7.244, 3.476, 20.139], [1.78, 7.378, 20.171], [8.953, 6.357, 24.319], [0.205, 2.252, 23.889], [5.457, 10.17, 22.783], [5.422, 4.788, 20.588], [5.455, 6.362, 24.316], [3.984, 9.804, 18.521], [6.369, 2.303, 18.156], [0.786, 1.916, 19.15], [7.208, 0.784, 22.491], [5.455, 3.548, 24.263], [8.956, 3.544, 24.272], [1.954, 10.173, 22.78], [1.952, 8.8, 24.252], [0.204, 8.761, 22.299], [7.206, 7.506, 23.888], [0.204, 0.788, 22.494], [8.955, 4.916, 22.797], [7.215, 3.507, 22.31], [5.452, 8.802, 24.258], [3.775, 4.669, 18.536], [3.706, 8.761, 22.3], [7.048, 4.719, 18.496], [2.038, 5.869, 18.873], [3.541, 1.826, 19.089], [0.328, 4.763, 18.733], [7.282, 8.65, 20.078], [5.561, 7.439, 20.385], [7.21, 8.756, 22.302], [3.704, 6.034, 22.503], [8.977, 9.899, 20.675], [3.709, 0.787, 22.496], [5.455, 4.922, 22.794], [1.957, 3.547, 24.264], [6.939, 10.092, 18.761], [8.996, 7.583, 19.665], [0.468, 9.525, 18.393], [0.204, 7.508, 23.886], [8.788, 2.354, 19.736], [3.723, 8.512, 20.212], [8.954, 1.101, 24.31], [2.042, 4.418, 20.616], [7.207, 6.033, 22.502], [1.952, 4.92, 22.792], [3.707, 3.509, 22.307], [7.075, 6.159, 14.53], [8.953, 0.838, 17.79], [5.919, 10.125, 16.1], [5.579, 1.127, 14.654], [4.39, 4.158, 12.317], [9.279, 7.081, 14.737], [2.072, 9.943, 20.557], [2.056, 0.51, 16.693], [6.698, 2.009, 12.337], [4.77, 3.135, 15.47], [1.984, 2.408, 15.206], [0.552, 3.557, 11.836], [1.4, 6.536, 17.138], [9.133, 6.174, 17.516], [3.349, 5.701, 15.638], [1.411, 8.747, 15.899]]}, "run_times": ["melt and quench of 2 cells with the learned potential PET-MAD, 64 runs (160 atoms): 2,040 to 4,809 s each on 4 vCPUs (AMD EPYC, Intel Xeon).", "r²SCAN relaxation, 128 runs (160 atoms): 93 to 1,182 s each on 16 vCPUs (AMD EPYC, Intel Xeon).", "HSE06 single point, 4 runs (160 atoms): 399 to 710 s each on 16 vCPUs (AMD EPYC, Intel Xeon)."]}